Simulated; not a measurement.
{"step": "SiCl3CH3* → SiCl2CH3* + Cl*", "face": "Co(0001)", "about": "Part of a network of reactions for the thermal atomic layer deposition of Co on itself. The slab was cut from the crystal at rev-vdW-DF2's lattice (a = 2.478, c = 4.003 Å), and is 6.0 Å thick, with its lowest 50% of atoms held. It's a magnet in rev-vdW-DF2, with up to 1.7 μB on an atom, and the learned potentials that proposed its structures take no spin. In rev-vdW-DF2's tests of this slab with Cl, CO and an adatom, a finer k-mesh than the energies' moved an energy of adsorption by up to 0.02 eV (1.2%), a wider cell (where the site was the same) by 0.01 eV (0.7%), and more held layers by 0.02 eV (0.9%), where the percentages are of those energies' mean size. r²SCAN+rVV10 makes the clean slab a stronger magnet than rev-vdW-DF2 does (1.80 μB an atom against 1.67), and can stand apart on it: counted from CH₄ and H₂, it puts a C atom 0.67 eV higher, against at most 0.13 on the pure metals without spin.", "method": "Plane-wave PAW DFT in our DFT code. rev-vdW-DF2 made the structures and vibrations, from starts that learned potentials proposed, and r²SCAN+rVV10, optB88-vdW and RPBE are single points on those structures. optB88-vdW is close kin to rev-vdW-DF2, so their agreement shows little, and RPBE has no dispersion, so it binds large fragments too weakly. A star marks what is adsorbed. Each fragment is alone in its cell on a clean face, where a film that grows is crowded and rough. Energies are electronic, with no zero-point energy unless they say so. The slab is Co64, with its lowest 32 atoms held, in a cell of 0.85 nm² by 25 Å, with a dipole correction. Its k-mesh is 2×2 shifted for structures and 3×3 shifted for energies, which are extrapolated from a Gaussian smearing of 0.2 eV. Each energy had a search for lower electronic states. rev-vdW-DF2's also tested for a magnet, and the other methods have spin only where it found one. Wavenumbers are with the slab held still, so by the reduced mass the stretch of a bond to one of its atoms is too low, by up to about half where that atom is much the lighter. Reactants and products are each at their lowest found, and apart, from runs that aren't among those timed here. For a metal complex that any cycle doses, a whole silane, H2, O2, O3 and N2O, that is only among the forms in which it lands from the gas. Free molecules and solids were relaxed in rev-vdW-DF2 too, in cells and meshes of their own, and each method has one cutoff for them and the slab. Atoms count as bonded within 1.22 times the sum of their covalent radii plus 0.1 Å, and hollows of different stacking aren't told apart.", "search": "The learned potential PET-MAD began 18 scans and 40 guesses with the bonds half made, and refined the lowest, which it also tried at 24 other places. Another learned potential climbed from 32 copies of the lowest tops. DFT tried 3 of the lowest paths, and a lower one may exist. Moves between sites and conformers are taken to be faster than the step. One calculator jumped between all these structures, which is the likely cause of any warning on its trajectory's energy.", "known_errors": ["Against 15 barriers of small molecules on Ru, Rh, Ir and NiAl, derived from measurements (three are those of functionals that match molecular beams, one of them RPBE), the mean absolute error was 0.41 eV (46% of the mean size) in rev-vdW-DF2, 0.50 (55%) in r²SCAN+rVV10, 0.35 (39%) in optB88-vdW and 0.16 (18%) in RPBE. On average rev-vdW-DF2 put the 7 from the gas 0.56 eV (77%) too low, the 5 splittings on the surface 0.29 eV (31%) too low and the 3 recombinations 0.28 eV (22%) too high. In rev-vdW-DF2, 29 differences between them of over 0.2 eV (0.87 on average) were 58% off, and 86% had the right sign. So rev-vdW-DF2 missed our pass mark (0.2 eV and 25%, with differences under 50% off and 85% right in sign). RPBE met it. Trends between faces are barely tested. No measured case had a halogen, a precursor or a large ligand, or was on Mo or a silicide.", "A random 162 steps were searched again on PET-MAD alone, about three times as hard and from another seed. In rev-vdW-DF2 its top was over 0.1 eV lower (about 14% of a typical barrier) in 24, and that much higher in 11. Only 10 of the lower ones were converged saddles that lead to the products, and those were at most 0.5 eV lower.", "As a test of the program alone, VASP made r²SCAN+rVV10 single points on the same structures for 1099 steps of smaller fragments without spin. Its barriers differed from our DFT code's by a mean 0.004 eV (0.6% of their mean size), and by at most 0.03."], "outcome": "The top is a saddle that was converged on DFT's forces, with a negative curvature along its mode. DFT relaxations from its two sides gave the structures before and after it. Those could stop at 0.05 eV/Å, so either may be a shelf and no true minimum.", "top_above_the_reactants_eV": {"rev-vdW-DF2": 0.55, "r²SCAN+rVV10": 0.7, "optB88-vdW": 0.61, "RPBE": 0.99, "range": "0.44 eV, 62% of their mean size (0.15 eV without RPBE)"}, "top_above_the_free_molecule_eV": {"rev-vdW-DF2": 0.08, "r²SCAN+rVV10": 0.11, "optB88-vdW": 0.03, "RPBE": 1.38, "range": "1.35 eV, 338% of their mean size (0.08 eV without RPBE)", "signs": "too near zero to tell"}, "reaction_energy_eV": {"rev-vdW-DF2": -1.56, "r²SCAN+rVV10": -1.73, "optB88-vdW": -1.41, "RPBE": -0.86, "range": "0.87 eV, 63% of their mean size (0.32 eV without RPBE)", "signs": "agree"}, "rates": {"about": "By transition-state theory, at kT/h over the highest in free energy of the top and the two sides, with no tunnelling, diffusion or count of equivalent paths. Where two fragments meet, a constant is per site, and is to be multiplied by both coverages. The adsorbate's atoms vibrate harmonically on a rigid slab, with imaginary modes and those under 50 cm⁻¹ raised to that, which understates the entropy of what is loosely bound.", "°C": [200, 300, 400], "forward": {"rev-vdW-DF2_zero_point_change_to_the_top_eV": -0.03, "rev-vdW-DF2_prefactor_over_the_top_at_300_°C_per_s": "1.7e+12", "log10_rate_constant_per_s": {"rev-vdW-DF2": [6.6, 7.6, 8.4], "r²SCAN+rVV10": [5.1, 6.3, 7.2], "optB88-vdW": [6.0, 7.1, 7.9], "RPBE": [1.9, 3.8, 5.0], "range": [4.7, 3.8, 3.4], "range_without_RPBE": [1.5, 1.3, 1.2]}}, "backward": {"rev-vdW-DF2_zero_point_change_to_the_top_eV": -0.01, "rev-vdW-DF2_prefactor_over_the_top_at_300_°C_per_s": "6.8e+12", "log10_rate_constant_per_s": {"rev-vdW-DF2": [-9.6, -5.7, -2.9], "r²SCAN+rVV10": [-13.0, -8.5, -5.3], "optB88-vdW": [-8.7, -4.9, -2.3], "RPBE": [-6.8, -3.4, -1.0], "range": [6.2, 5.1, 4.3], "range_without_RPBE": [4.3, 3.6, 3.0]}}, "from_the_gas": {"about": "Of an ideal gas that is trapped at every collision, and then either leaves or takes this step, on 15 sites a nm².", "collisions_per_site_and_s_at_10_Pa": [6600.0, 6000.0, 5500.0], "log10_chance_per_collision": {"rev-vdW-DF2": [-4.9, -4.5, -4.3], "r²SCAN+rVV10": [-5.2, -4.8, -4.5], "optB88-vdW": [-4.4, -4.1, -3.9], "RPBE": [-18.7, -16.0, -14.0], "range": [14.3, 11.9, 10.1], "range_without_RPBE": [0.8, 0.7, 0.6]}}}, "in_rev-vdW-DF2": {"apart": {"SiCl3CH3*": "no bond to the slab", "SiCl2CH3*": "Si to 3 Co; Cl to 1 Co (×2)", "Cl*": "Cl to 3 Co"}, "along_the_path": {"before": {"eV_against_the_top_on_the_structures_mesh": -0.51, "parting_Si5–Cl8_Å": 2.06, "bonded": "no bond to the slab"}, "top": {"eV_against_the_top_on_the_structures_mesh": 0.0, "parting_Si5–Cl8_Å": 2.19, "bonded": "Cl to 1 Co (×2)"}, "after": {"eV_against_the_top_on_the_structures_mesh": -2.41, "parting_Si5–Cl8_Å": 3.15, "bonded": "Si to 3 Co; Cl to 3 Co (×2); Cl to 1 Co"}}, "at_the_top": {"bonds_to_the_slab_Å": {"Cl6–Co(s)": [2.36], "Cl8–Co(s)": [2.36]}, "own_bonds_Å": {"C1–H2": 1.1, "C1–H3": 1.1, "C1–H4": 1.1, "C1–Si5": 1.87, "Si5–Cl6": 2.19, "Si5–Cl7": 2.1, "Si5–Cl8": 2.19}, "bader_charge_e": -0.21, "bader_charges_e": {"C1": -0.73, "H2": 0.05, "H3": 0.04, "H4": 0.04, "Si5": 2.44, "Cl6": -0.67, "Cl7": -0.72, "Cl8": -0.67}, "work_function_eV": {"clean": 5.21, "with_it": 4.97}, "d_band_centre_of_the_bonded_atoms_when_clean_eV": -1.39, "moment_of_the_cell_μB": {"clean": 106.89, "with_it": 106.19}, "largest_move_of_a_slab_atom_Å": 0.08, "wavenumbers_cm-1": "105i 26 33 39 60 78 105 131 161 190 223 230 301 394 445 688 778 780 1220 1376 1380 2927 3015 3022", "structure_Å": "C1 0.00 0.00 3.22; H2 0.09 0.16 4.31; H3 -0.55 0.83 2.76; H4 1.00 -0.05 2.76; Si5 -0.91 -1.61 2.92; Cl6 0.40 -3.29 2.44; Cl7 -1.33 -2.34 4.84; Cl8 -3.03 -1.34 2.43; Co(s) 0.53 -3.34 0.08; Co(s) -3.17 -1.21 0.08"}}, "notes": ["SiCl3CH3* is taken as it lands from the gas, with no full bond from its Si to the slab. A form with one may be much lower, and may be the one in which it lands on another face.", "Past the top further bonds part, to give SiClCH3* + 2 Cl*, so the path doesn't end at the equation's products, and any backward rate follows only from detailed balance.", "In RPBE the reactant lies above the free molecule at this structure, so that method's rates here mean little."], "run_times": ["a search for a fragment's poses with the learned potential PET-MAD (72 atoms): 702 s on 16 vCPUs (AMD EPYC).", "a search for a step's saddles with the learned potential PET-MAD (72 atoms): 2,148 s on 16 vCPUs (Intel Xeon).", "rev-vdW-DF2 search for a saddle and its ends in our DFT code, with the learned potential PET-MAD choosing the steps, 2 runs (72 atoms): 876 to 2,166 s each on 16 vCPUs (AMD EPYC).", "rev-vdW-DF2 relaxation of a slab in our DFT code (64 atoms): 82 s on 16 vCPUs (Intel Xeon).", "rev-vdW-DF2 single point on a slab in our DFT code, with a search for lower electronic states, 3 runs (64 to 72 atoms): 125 to 431 s each on 16 vCPUs (AMD EPYC, Intel Xeon).", "r²SCAN+rVV10 single point on a slab in our DFT code, with a search for lower electronic states, 2 runs (64 to 72 atoms): 301 to 687 s each on 16 vCPUs (AMD EPYC, Intel Xeon).", "optB88-vdW single point on a slab in our DFT code, with a search for lower electronic states, 2 runs (64 to 72 atoms): 136 to 290 s each on 16 vCPUs (AMD EPYC, Intel Xeon).", "RPBE single point on a slab in our DFT code, with a search for lower electronic states, 2 runs (64 to 72 atoms): 103 to 176 s each on 16 vCPUs (AMD EPYC).", "searches for saddles and their ends with a learned potential, and not DFT (72 atoms): 19 s on one shared H100.", "rev-vdW-DF2 force constants of an adsorbate by finite differences in our DFT code, 2 runs (72 atoms): 1,265 to 1,741 s each on 16 vCPUs (Intel Xeon)."]}